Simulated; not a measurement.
{"formula": "CsLiPbBr4", "space_group": "P2_1/m", "property": "Bader charges", "method": {"name": "r²SCAN+rVV10, with Bader's analysis of the density", "program": "our DFT code", "known_error": "In our tests on over 100 crystals, our DFT code's and VASP's mean charges of an element differed by 0.01 e in the median, and by about 0.3 e at most, in perchlorates, where our DFT code's match a calculation with all the electrons."}, "notes": ["Sites are numbered by element in the order of the structure's list, and are given only where an element's atoms differ by 0.05 e or more.", "A Bader charge is not an oxidation state: in a salt it's usually smaller, and in an alloy it also counts how the atoms share the space.", "Our own script averages the atoms' charges, and gives any maximum of the density on a bond between two like atoms of a non-metal or metalloid to those atoms.", "The values leave out spin–orbit coupling.", "The remaining notes are on the crystal's structure and ground state.", "Without spin–orbit coupling, the gap in r²SCAN+rVV10 of a halide of Tl or Pb is typically about 10% too narrow.", "With spin–orbit coupling a gap in r²SCAN+rVV10 is usually too narrow, so it needn't be nearer the real one than the gap without."], "structure": {"cell": {"a": 6.832, "b": 7.347, "c": 9.822, "beta": 111.6}, "sites": [["Cs", "2e", 0.2438, 0.25, 0.4396], ["Li", "2e", 0.7087, 0.25, 0.8167], ["Pb", "2e", 0.2763, 0.25, 0.9517], ["Br", "2e", 0.9003, 0.25, 0.6506], ["Br", "2e", 0.9371, 0.25, 0.073], ["Br", "4f", 0.4644, 0.509, 0.7833]], "relaxed_in": "r²SCAN+rVV10", "starting_structure": "a calculated one from the Alexandria database"}, "values": {"mean_charges_e": {"Cs": 0.86, "Li": 0.88, "Pb": 1.23, "Br": -0.74}, "charges_of_unlike_sites_e": {"Br1": -0.78, "Br2": -0.74, "Br3": -0.72}, "mean_basin_volumes_Å3": {"Cs": 39.9, "Li": 3.5, "Pb": 25.2, "Br": 40.1}}, "ground_state": {"method": "r²SCAN+rVV10", "program": "our DFT code", "energy_above_hull_meV_per_atom": 31, "magnetic_order": "none"}, "run_times": {"this_property": ["Our DFT code, r²SCAN+rVV10 single point with Bader charges (14 atoms, 90 k-points): 14 s on 16 vCPUs (Intel Xeon)."]}}